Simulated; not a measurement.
{"formula": "SrAu10Al2", "space_group": "Fmmm", "property": "Bader charges", "method": {"name": "r²SCAN, with Bader's analysis of the density", "program": "our DFT code", "known_error": "In our tests on over 100 crystals, our DFT code's and VASP's mean charges of an element differed by 0.01 e in the median, and by about 0.3 e at most, in perchlorates, where our DFT code's match a calculation with all the electrons."}, "notes": ["Sites are numbered by element in the order of the structure's list, and are given only where an element's atoms differ by 0.05 e or more.", "A Bader charge is not an oxidation state: in a salt it's usually smaller, and in an alloy it also counts how the atoms share the space.", "Our own script averages the atoms' charges, and gives any maximum of the density on a bond between two like atoms of a non-metal or metalloid to those atoms.", "Electrons between the atoms, as in an electride, count as an atom's unless the density has a maximum there.", "The values leave out spin–orbit coupling."], "structure": {"cell": {"a": 5.529, "b": 12.328, "c": 14.498}, "sites": [["Sr", "4a", 0, 0, 0], ["Au", "8e", 0.25, 0.25, 0], ["Au", "16m", 0, 0.1141, 0.3746], ["Au", "16m", 0, 0.159, 0.1704], ["Al", "8d", 0.25, 0, 0.25]], "relaxed_in": "r²SCAN", "starting_structure": "a calculated one from the Alexandria database"}, "values": {"mean_charges_e": {"Sr": 1.5, "Au": -0.56, "Al": 2.04}, "charges_of_unlike_sites_e": {"Au1": -0.21, "Au2": -0.62, "Au3": -0.67}, "mean_basin_volumes_Å3": {"Sr": 17.8, "Au": 21.8, "Al": 5.8}}, "ground_state": {"method": "r²SCAN", "program": "our DFT code", "energy_above_hull_meV_per_atom": 4, "magnetic_order": "none"}, "run_times": {"this_property": ["Our DFT code, r²SCAN single point with Bader charges (13 atoms, 384 k-points): 19 s on 16 vCPUs (AMD EPYC)."]}}